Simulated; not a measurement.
{"material": "amorphous Ga₆₃Zn₃₇ oxide", "family": "amorphous oxide semiconductors", "design": {"base": "Zn", "second": "Ga", "second_percent": 63, "third": null, "third_percent": 0, "fourth": null, "fourth_percent": 0}, "nominal_atomic_percent": {"Ga": 27.21, "O": 56.8, "Zn": 15.98}, "method": "One cell of this glass, which learned potentials quenched from the melt and DFT then relaxed. One cell's values scatter about the glass's. Springs kept the hot anions from pairing. So fast a quench leaves more disorder than a real glass has, and the composition may really crystallise or unmix. VASP then calculated the cells in r²SCAN+rVV10 at one k-point, without spin. A learned potential proposes how the ions follow a strain or a field, and directions in which it slides are pinned. That can leave one cell's modulus a fifth too high. The moduli are Voigt's averages, an upper bound. Neighbours are counted within 1.32 times the cation's usual distance to its three nearest anions, and their means are over the cations. The mean bond length averages each kind of bond's median. The formation energy is from the elements' crystals and molecules, with no correction. The electrons' responses are plain r²SCAN's. The spectrum is of independent electrons on a finer mesh, with the empty bands raised by HSE06's shift. Tauc's line is fitted where α is 30,000 to 200,000 per cm, and no gap is given where it ends well below the cells' lowest transitions. The index is at 633 nm, from ε∞ in a finite field, with that spectrum's dispersion.", "check_against_measurements": {"summary": "Against measurements on dense films and bulk glasses of oxides and oxynitrides, this method's mean error, and its root-mean-square error in a change, were: density 1% low and 5% (45 cases); Young's modulus 18% low and 21% (29 cases); index 1% high and 3% (34 cases); dielectric constant κ 3% low and 37% (76 cases); Tauc gap 13% low and 23% (31 cases, and 1 with no value). Over amorphous materials of all sorts, they were 1% high and 2% for 50 bond lengths, and 1% high and 13% for 53 coordination numbers. No formation energy or thermal conductivity was compared.", "properties": {"density": {"bar": "met", "least_change_taken_as_resolved": "12%"}, "Young's modulus": {"bar": "missed, with an error in a change of 21% (23% among films), against a bar of 11% and 64% for predicting no change", "least_change_taken_as_resolved": "26%"}, "refractive index": {"bar": "missed, with an error in a change of 4.1% among films, against a bar of 3.5% and 19% for predicting no change", "least_change_taken_as_resolved": "7%"}, "dielectric constant κ": {"bar": "missed, with an error in a change of 37% (45% among films), against a bar of 15% and 90% for predicting no change", "least_change_taken_as_resolved": "57%"}, "mean bond length": {"bar": "missed, with an error in a change of 2.7% among films, against a bar of 2% and 22% for predicting no change", "least_change_taken_as_resolved": "4%"}, "mean coordination number": {"bar": "missed, with an error in a change of 13% (15% among films), against a bar of 10% and 69% for predicting no change", "least_change_taken_as_resolved": "17%"}}}, "atoms_in_the_cell": {"Ga": 26, "O": 55, "Zn": 16}, "density_g_per_cm3": 5.174, "youngs_modulus_gpa": 90.748, "mean_coordination": 4.214, "mean_bond_length_angstrom": 1.904, "formation_energy_ev_per_atom": -1.854, "bulk_modulus_gpa": 85.175, "shear_modulus_gpa": 34.311, "failures": [], "structure_from_the_learned_potential": {"cubic_cell_side_angstrom": 10.666, "positions_angstrom": {"Ga": [[1.08, 6.924, 6.844], [4.022, 7.167, 10.449], [8.028, 8.989, 6.308], [7.963, 2.694, 9.343], [8.811, 3.25, 3.374], [5.86, 1.887, 3.838], [6.451, 3.303, 1.311], [9.929, 6.286, 4.637], [4.893, 4.19, 6.205], [3.454, 2.399, 1.901], [6.434, 1.099, 6.773], [2.448, 9.052, 8.802], [9.315, 8.769, 2.243], [3.558, 10.31, 3.823], [2.223, 1.465, 9.991], [1.748, 4.641, 0.338], [6.272, 9.346, 4.189], [6.67, 6.089, 4.969], [3.613, 7.202, 4.708], [3.762, 0.016, 7.269], [0.542, 4.043, 6.358], [9.922, 6.975, 0.136], [2.478, 2.062, 5.096], [5.79, 4.949, 9.359], [9.947, 0.484, 0.001], [8.15, 3.468, 6.386]], "O": [[8.38, 7.339, 1.251], [7.744, 2.073, 7.608], [7.293, 7.829, 5.042], [4.932, 7.349, 1.311], [3.351, 0.496, 5.578], [10.357, 2.83, 2.478], [2.362, 0.281, 8.537], [3.776, 1.424, 0.359], [5.043, 3.026, 2.597], [6.802, 4.727, 6.231], [0.013, 5.296, 0.36], [9.551, 2.247, 10.145], [5.274, 0.219, 3.331], [7.418, 9.281, 2.741], [8.089, 4.138, 1.635], [7.577, 4.513, 9.119], [0.95, 2.278, 6.078], [5.267, 6.712, 9.14], [6.54, 9.938, 0.147], [3.8, 8.868, 7.554], [2.399, 3.913, 1.88], [1.615, 5.224, 7.312], [10.09, 7.837, 3.658], [3.077, 8.772, 10.453], [9.174, 10.177, 9.389], [1.056, 8.047, 8.312], [2.357, 9.291, 2.953], [6.935, 10.432, 5.612], [3.34, 3.707, 5.221], [4.681, 4.081, 8.057], [9.597, 4.191, 7.252], [5.224, 0.73, 8.097], [9.915, 6.844, 6.423], [9.6, 9.834, 6.551], [8.567, 5.163, 4.105], [2.794, 5.835, 10.112], [8.854, 2.436, 5.064], [5.36, 4.56, 0.46], [1.891, 3.246, 9.716], [1.966, 7.699, 5.449], [5.737, 2.389, 5.594], [9.134, 7.327, 9.189], [0.323, 0.073, 4.24], [0.574, 4.953, 4.724], [4.835, 6.266, 5.883], [4.555, 8.775, 4.554], [2.633, 1.463, 3.288], [6.148, 5.742, 3.291], [1.084, 0.552, 0.491], [6.998, 8.486, 7.728], [6.755, 2.044, 10.618], [9.379, 10.633, 1.7], [7.387, 1.993, 2.796], [3.224, 6.172, 3.283], [0.084, 8.386, 0.948]], "Zn": [[1.792, 9.252, 1.169], [5.38, 0.7, 10.114], [0.934, 8.945, 4.303], [6.477, 8.325, 1.277], [10.069, 8.979, 8.228], [4.645, 5.596, 2.119], [9.806, 3.62, 0.793], [7.786, 5.904, 2.345], [10.041, 0.897, 5.643], [8.963, 5.795, 8.103], [2.892, 4.552, 8.556], [7.585, 9.056, 9.428], [0.428, 1.076, 2.667], [2.171, 4.695, 3.727], [5.294, 7.599, 7.407], [7.431, 0.361, 1.659]]}}, "structure_relaxed_by_dft": {"cubic_cell_side_angstrom": 10.627, "positions_angstrom": {"Ga": [[1.028, 6.916, 6.85], [4.054, 7.162, 10.421], [8.05, 8.905, 6.232], [7.956, 2.661, 9.329], [8.798, 3.261, 3.364], [5.854, 1.875, 3.839], [6.44, 3.281, 1.326], [9.873, 6.289, 4.619], [4.863, 4.171, 6.173], [3.453, 2.389, 1.87], [6.426, 1.059, 6.753], [2.431, 9.0, 8.797], [9.279, 8.773, 2.237], [3.543, 10.271, 3.794], [2.221, 1.473, 9.927], [1.76, 4.664, 0.326], [6.253, 9.316, 4.159], [6.653, 6.031, 4.924], [3.563, 7.187, 4.705], [3.739, 10.599, 7.224], [0.522, 4.022, 6.359], [9.881, 6.979, 0.122], [2.43, 2.033, 5.061], [5.757, 4.91, 9.328], [9.932, 0.48, 10.619], [8.107, 3.445, 6.388]], "O": [[8.351, 7.321, 1.253], [7.731, 2.03, 7.599], [7.273, 7.776, 4.957], [4.931, 7.283, 1.353], [3.341, 0.487, 5.541], [10.371, 2.87, 2.487], [2.329, 0.267, 8.487], [3.785, 1.426, 0.322], [5.025, 3.006, 2.603], [6.78, 4.726, 6.255], [0.029, 5.316, 0.372], [9.57, 2.252, 10.099], [5.259, 0.217, 3.291], [7.406, 9.288, 2.712], [8.08, 4.133, 1.608], [7.55, 4.479, 9.11], [0.942, 2.257, 6.106], [5.307, 6.7, 9.115], [6.509, 9.847, 0.115], [3.763, 8.781, 7.526], [2.443, 3.938, 1.863], [1.594, 5.222, 7.29], [10.052, 7.847, 3.657], [3.126, 8.782, 10.439], [9.103, 10.161, 9.349], [1.013, 7.992, 8.36], [2.351, 9.214, 2.956], [6.967, 10.396, 5.559], [3.308, 3.678, 5.186], [4.657, 4.041, 8.029], [9.548, 4.183, 7.264], [5.202, 0.685, 8.065], [9.811, 6.852, 6.415], [9.62, 9.779, 6.482], [8.507, 5.157, 4.093], [2.797, 5.861, 10.05], [8.841, 2.444, 5.057], [5.312, 4.502, 0.457], [1.876, 3.257, 9.673], [1.926, 7.703, 5.467], [5.731, 2.386, 5.597], [9.033, 7.327, 9.158], [0.362, 0.135, 4.229], [0.539, 4.937, 4.718], [4.794, 6.218, 5.847], [4.538, 8.748, 4.567], [2.613, 1.447, 3.244], [6.093, 5.588, 3.272], [1.11, 0.556, 0.498], [6.976, 8.445, 7.64], [6.77, 1.972, 10.626], [9.36, 0.015, 1.703], [7.38, 2.002, 2.8], [3.151, 6.176, 3.271], [0.077, 8.408, 0.914]], "Zn": [[1.801, 9.224, 1.172], [5.364, 0.65, 10.063], [0.917, 8.96, 4.33], [6.453, 8.291, 1.291], [10.026, 8.985, 8.199], [4.56, 5.515, 2.128], [9.8, 3.628, 0.788], [7.714, 5.888, 2.309], [9.998, 0.909, 5.638], [8.856, 5.783, 8.079], [2.882, 4.554, 8.509], [7.556, 8.936, 9.377], [0.451, 1.092, 2.619], [2.138, 4.665, 3.722], [5.285, 7.545, 7.352], [7.407, 0.393, 1.594]]}}, "run_times": ["melt and quench on the learned potential PET-MAD-S 1.6 (with VASP's single points, to correct its pressure), 6 runs (97 to 102 atoms): 1,844 to 4,267 s each on 16 vCPUs (AMD EPYC, Intel Xeon).", "r²SCAN+rVV10 relaxation in VASP, 6 runs (97 to 102 atoms): 829 to 3,387 s each on 16 vCPUs (AMD EPYC).", "r²SCAN response to a field in VASP, 4 runs (97 to 102 atoms): 2,104 to 3,489 s each on 16 vCPUs (AMD EPYC).", "r²SCAN+rVV10 force constants in VASP, 4 runs (97 to 102 atoms): 1,261 to 1,737 s each on 16 vCPUs (AMD EPYC).", "r²SCAN+rVV10 elastic constants in VASP, 6 runs (97 to 102 atoms): 1,719 to 3,227 s each on 16 vCPUs (AMD EPYC, Intel Xeon).", "HSE06 levels in VASP, 4 runs (97 to 102 atoms): 310 to 468 s each on 16 vCPUs (AMD EPYC).", "r²SCAN optical spectrum in VASP, 4 runs (97 to 102 atoms): 1,462 to 2,374 s each on 16 vCPUs (AMD EPYC)."]}